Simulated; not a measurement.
{"formula": "Pb4Ga4GeS12", "space_group": "P-42_1c", "property": "the band gap in LAK, TASK, mTASK or HLE17, semilocal stand-ins for a hybrid", "method": {"name": "a meta-GGA made for gaps, starting from the crystal as relaxed in r²SCAN", "program": "VASP 6.6.1", "settings": {"functional": "TASK"}, "run_in": "TASK", "in_general": "Each meta-GGA is self-consistent on the ground state's structure and magnetic order, without spin–orbit coupling. Against measured gaps, our mean signed errors for s–p semiconductors and for insulators over 4.5 eV were: TASK +0.1 and −0.5 eV, mTASK +0.4 and +0.5, LAK −0.2 and −2.4, HLE17 −0.3 and −1.7, and r²SCAN −0.6 and −2.5. All were low for oxides with empty d shells, and TASK averaged −0.7 in oxides and fluorides. VASP gives the levels, and our own scripts find the band edges. Any check in GPAW calls Libxc through a wrapper of our own for LAK and HLE17, and makes some of its PAW files afresh.", "caveats": ["With Tl, Pb or Bi, TASK's gaps lay 0.9 eV over the measured ones on average in our 15 tests, partly for want of spin–orbit coupling."]}, "notes": ["With Tl, Pb or Bi, TASK's gaps lay 0.9 eV over the measured ones on average in our 15 tests, partly for want of spin–orbit coupling."], "values": {"band_gap_in_TASK_in_eV": 3.43, "excess_of_the_least_direct_gap_over_the_band_gap_in_TASK_in_eV": 0.15}, "structure": {"cell": {"a": 12.782, "c": 6.21}, "sites": [["Pb", "8e", 0.0079, 0.3166, 0.4057], ["Ga", "8e", 0.148, 0.764, 0.957], ["Ge", "2a", 0, 0, 0], ["S", "8e", 0.019, 0.6406, 0.9652], ["S", "8e", 0.0923, 0.0966, 0.2294], ["S", "8e", 0.1898, 0.7943, 0.3092]], "relaxed_in": "r²SCAN", "starting_structure": "a measured one from the Crystallography Open Database"}, "notes_on_the_results": {"notes": ["Band gap in TASK, by VASP, on the structure that r²SCAN gave: 3.43 eV, indirect, from M to A. The least direct gap is 3.58 eV, at A.", "Band gap in r²SCAN itself, by our DFT code in the ground state: 2.68 eV, indirect, from M to A."]}, "run_times": {"this_calculation": ["VASP, TASK ground state and band-edge search (42 atoms, 12 k-points): 1.7 h on 16 vCPUs (AMD EPYC)."]}}